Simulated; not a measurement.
{"formula": "Zr3Mn6P5", "space_group": "Pmmn", "property": "electric field gradients and quadrupole couplings", "method": {"name": "r²SCAN", "program": "dft", "known_error": "In our tests on 74 crystals, none a known magnet or with a U, 83 quadrupole couplings lay typically 10% from the measured ones, but small ones can be far off, and in four salts with nearly degenerate d orbitals Fe's Mössbauer splittings were mostly 1.6 to 3 times too large."}, "notes": ["The gradients are for atoms at rest. Vzz is the tensor's principal value of largest size. A coupling is the size of eQVzz/h, for the isotope's tabulated quadrupole moment Q (Stone, IAEA, INDC(NDS)-0833, 2021). A site's number counts its element's sites in the structure's order.", "The gradients are those of the magnetic state, whose order, uneven filling of the orbitals or slight distortion can give a site a gradient or an asymmetry that the structure's symmetry forbids. Where it makes a site's atoms differ, the largest is given. An NQR line leaves out the hyperfine field of that order, which would split it.", "The remaining notes are on the crystal's structure and ground state.", "r²SCAN can give a metal moments that are too large, or that the real one lacks, and can choose the wrong order."], "caution": "Some of these results are doubtful; see the notes after them.", "values": {"sites": {"Zr1": {"Vzz_1e21_V_per_m2": 6.42, "asymmetry": 0.19, "isotope": "91Zr", "quadrupole_coupling_size_MHz": 27.3, "highest_NQR_line_MHz": 8.14}, "Zr2": {"Vzz_1e21_V_per_m2": -3.2, "asymmetry": 0.43, "isotope": "91Zr", "quadrupole_coupling_size_MHz": 13.6, "highest_NQR_line_MHz": 3.95}, "Mn1": {"Vzz_1e21_V_per_m2": 0.68, "asymmetry": 0.25, "Vzz_axis": "along a", "isotope": "55Mn", "quadrupole_coupling_size_MHz": 5.43, "highest_NQR_line_MHz": 1.61}, "Mn2": {"Vzz_1e21_V_per_m2": 1.19, "asymmetry": 0.02, "Vzz_axis": "along c", "isotope": "55Mn", "quadrupole_coupling_size_MHz": 9.52, "highest_NQR_line_MHz": 2.86}, "Mn3": {"Vzz_1e21_V_per_m2": 1.93, "asymmetry": 0.06, "Vzz_axis": "at 51° to its shortest bond (to P)", "isotope": "55Mn", "quadrupole_coupling_size_MHz": 15.4, "highest_NQR_line_MHz": 4.61}, "Mn4": {"Vzz_1e21_V_per_m2": -2.58, "asymmetry": 0.19, "Vzz_axis": "along b (towards a neighbouring P)", "isotope": "55Mn", "quadrupole_coupling_size_MHz": 20.6, "highest_NQR_line_MHz": 6.14}, "P1": {"Vzz_1e21_V_per_m2": 0.78, "asymmetry": 0.02}, "P2": {"Vzz_1e21_V_per_m2": 2.26, "asymmetry": 0.94}, "P3": {"Vzz_1e21_V_per_m2": 1.98, "asymmetry": 0.19}}}, "structure": {"origin_choice": 2, "cell": {"a": 3.536, "b": 11.636, "c": 9.606}, "sites": [["Zr", "2a", 0.25, 0.25, 0.2266], ["Zr", "4e", 0.25, 0.5956, 0.2571], ["Mn", "2b", 0.25, 0.75, 0.0168], ["Mn", "2b", 0.25, 0.75, 0.5277], ["Mn", "4e", 0.25, 0.0812, 0.4921], ["Mn", "4e", 0.25, 0.56, 0.9085], ["P", "2a", 0.25, 0.25, 0.6333], ["P", "4e", 0.25, 0.1303, 0.9523], ["P", "4e", 0.25, 0.5787, 0.6677]], "relaxed_in": "r²SCAN", "starting_structure": "a calculated one from the Alexandria database"}, "ground_state": {"method": "r²SCAN", "program": "dft", "energy_above_hull_meV_per_atom": 97, "magnetic_order": "ferrimagnetic"}, "notes_on_the_results": {"notes": ["At Mn1, a coarser mesh of k-points changes the gradient by 5%.", "By Löwdin's projections, Mn2's d orbitals hold 5.94 electrons, and dxy + dx²−y² − (dxz + dyz)/2 − dz² is −0.01, with z along the axis of Vzz; Mn3's d orbitals hold 5.93 electrons, and dxy + dx²−y² − (dxz + dyz)/2 − dz² is +0.03, with z along the axis of Vzz; Mn4's d orbitals hold 5.91 electrons, and dxy + dx²−y² − (dxz + dyz)/2 − dz² is +0.01, with z along the axis of Vzz. These counts move charge from anions to cations, so they compare only between sites with like neighbours, and to about 0.03 electron. A positive imbalance makes Vzz more positive, but uneven p orbitals, which aren't counted, often outweigh it.", "At Zr1, Zr2, P1, P2 and P3, a coarser mesh of k-points may change the gradient by up to a quarter, or by 0.04 × 10²¹ V/m² where it is small.", "Where the asymmetry is near 1, Vzz's sign and axis say little."]}, "run_times": {"this_property": ["r²SCAN single point with electric field gradients, 2 runs (28 atoms, spin-polarised): 3.1 min (144 k-points) and 3.1 min (264 k-points) on 16 vCPUs (Intel Xeon).", "r²SCAN single point (28 atoms, 240 k-points, spin-polarised): 3.3 min on 16 vCPUs (Intel Xeon).", "Together these used 2.5 vCPU-hours."]}}